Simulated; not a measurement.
{"formula": "La6RuZn2", "space_group": "Amm2", "property": "orbital make-up of the electronic states", "method": {"name": "r²SCAN, with Löwdin's projections of the states", "program": "our DFT code", "known_error": "In our tests on 61 crystals, our DFT code and VASP agreed within 0.05 eV on a centre and 1 point on a share nine times in ten, but another choice of orbitals often changes a share by 10 to 60% of itself, and typically moves a centre by 0.1 eV, or by 0.3 for an early metal's d and 0.7 for a metal's p."}, "notes": ["Our DFT code projects the states on free atoms' orbitals, made orthogonal by Löwdin's method, and our own script averages over energy, so counts and shares are approximate.", "A shell's centre is the mean energy of the middle 80% of its filled states, over all its element's atoms, and its marks are the means around their 10% and 90% points. Its count includes its share of the bonds, so a formally empty shell has one too.", "In our tests against measurement (in arXiv:1505.05245 and arXiv:2007.11150), r²SCAN put the d states of Zn and Cd 1.6 to 3.2 eV too high.", "Energies are from the Fermi level, and states are counted down to −12 eV, or −17 for La 5d and Zn 3d. A shell may have gaps between its marks, so its centre is a mean and needn't be a level. Weight in a distant band can pull a mark far out, and the centre too.", "Densities of states are of both spins, and are converged to about 5%, except beside narrow peaks and in dips. Those at the Fermi level are averaged over about 0.1 eV, so beside a steep edge they take in its tail.", "The rest of the states lies in shells that aren't named, such as most elements' outer s, or in no orbital, as between the atoms. Most metals' empty p shells aren't projected on, so their neighbours' counts and shares take in part of that weight.", "The d shell of La is wide enough to take in part of the neighbours' states, so its weight in the filled states and at the Fermi level can be too high.", "The f shell of La is empty in the free atom, so its count is mixed in from other states, and its weight in the filled states and at the Fermi level depends much on the projection."], "structure": {"cell": {"a": 3.967, "b": 15.358, "c": 8.608}, "sites": [["La", "2a", 0, 0, 0], ["La", "2b", 0.5, 0, 0.3459], ["La", "4d", 0, 0.2016, 0.3702], ["La", "4e", 0.5, 0.1223, 0.6942], ["Ru", "2a", 0, 0, 0.6336], ["Zn", "4e", 0.5, 0.1652, 0.0758]], "relaxed_in": "r²SCAN", "starting_structure": "a calculated one from the Alexandria database"}, "values": {"filled_shells": {"La 5d": {"electrons_per_atom": 2.4, "centre_eV": -1.26, "lower_mark_eV": -3.4, "upper_mark_eV": -0.2}, "La 4f": {"electrons_per_atom": 0.1, "centre_eV": -1.14, "lower_mark_eV": -2.8, "upper_mark_eV": -0.1}, "Ru 4d": {"electrons_per_atom": 7.3, "centre_eV": -2.12, "lower_mark_eV": -2.7, "upper_mark_eV": -1.3}, "Zn 3d": {"electrons_per_atom": 9.9, "centre_eV": -7.05, "lower_mark_eV": -7.1, "upper_mark_eV": -7.0}}, "states_at_the_fermi_level_per_eV_per_atom": 1.02, "mean_states_per_eV_per_atom_in_ranges_from_the_fermi_level": {"−1.5 to 0 eV": 0.98, "−0.3 to 0 eV": 1.1, "0 to 0.3 eV": 0.94, "0 to 1.5 eV": 1.27}, "shares_at_the_fermi_level_percent": {"La 5d": 72, "La 4f": 7, "Ru 4d": 4, "the rest": 17}, "states_at_the_fermi_level_per_eV_per_atom_of_its_element": {"La 5d": 1.1, "La 4f": 0.11, "Ru 4d": 0.37, "Zn 3d": 0.011}}, "ground_state": {"method": "r²SCAN", "program": "our DFT code", "energy_above_hull_meV_per_atom": 54, "magnetic_order": "none"}, "notes_on_the_results": {"notes": ["Within 1.5 eV of the Fermi level the density of states, per eV and atom and averaged over about 0.1 eV, is highest (1.60) at +0.65 eV. Within 1.5 eV of the Fermi level it is lowest (0.47) at the lower end of that range."]}, "run_times": {"this_property": ["Our DFT code, r²SCAN single point with density of states (9 atoms, 225 k-points, 1,377-point k-mesh for the density of states): 46 s on 16 vCPUs (AMD EPYC)."]}}